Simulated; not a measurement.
{"material": "amorphous Sb₃₃As₂₉S₃₈", "family": "infrared chalcogenide glasses", "design": {"base": "S", "second": "Sb", "second_percent": 33, "third": "As", "third_percent": 29, "fourth": null, "fourth_percent": 0}, "nominal_atomic_percent": {"As": 29.0, "S": 38.0, "Sb": 33.0}, "method": "One cell of this glass, which learned potentials quenched from the melt and DFT then relaxed. One cell's values scatter about the glass's. The melts were cooled under a load, which was chosen to bring six trial glasses near their measured densities. So fast a quench leaves more disorder than a real glass has, and the composition may really crystallise or unmix. VASP then calculated the cells in r²SCAN+rVV10 at one k-point, without spin. A cell counts as relaxed if no force is over 0.15 eV/Å. A learned potential proposes how the ions follow a strain or a field, and directions in which it slides are pinned. That can leave one cell's modulus a fifth too high. The moduli are Voigt's averages, an upper bound. Neighbours are counted within 0.4 Å of the sum of their covalent radii but not across four-membered rings, and their means are over the atoms. The mean bond length averages each kind of bond's median. The formation energy is from the elements' crystals and molecules, whose runs had their own cutoff and k-meshes, with no correction. The electrons' responses are plain r²SCAN's. The spectrum is of independent electrons on a finer mesh, with the empty bands raised by HSE06's shift. Tauc's line is fitted where α is 100,000 to 400,000 per cm. The index is at 1550 nm, from that spectrum alone. The index leaves out the defects' absorption, below the Tauc gap or under 0.25 eV in r²SCAN. A nearly gapless cell's index can be a fifth from the others'.", "check_against_measurements": {"summary": "Against measurements on chalcogenide films and glasses, this method's mean error, and its root-mean-square error in a change, were: density 3% low and 4% (32 cases, and 1 with no value); Young's modulus 14% low and 20% (32 cases); index 7% high and 11% (18 cases); dielectric constant κ 4% high and 24% (8 cases, and 2 with no value); Tauc gap 22% low and 29% (27 cases). Over amorphous materials of all sorts, they were 1% high and 2% for 50 bond lengths, and 1% high and 13% for 53 coordination numbers. Between like materials the Tauc gap did no better than predicting no change. There were too few cases to judge dielectric constant κ. No formation energy or thermal conductivity was compared.", "properties": {"density": {"bar": "met", "least_change_taken_as_resolved": "10%"}, "Young's modulus": {"bar": "missed, with an error in a change of 20%, against a bar of 13% and 44% for predicting no change", "least_change_taken_as_resolved": "22%"}, "refractive index": {"bar": "missed, with an error in a change of 11%, against a bar of 3.5% and 22% for predicting no change", "least_change_taken_as_resolved": "13%"}, "mean bond length": {"bar": "missed, with an error in a change of 2.7% among films, against a bar of 2% and 22% for predicting no change", "least_change_taken_as_resolved": "4%"}, "mean coordination number": {"bar": "missed, with an error in a change of 13% (15% among films), against a bar of 10% and 69% for predicting no change", "least_change_taken_as_resolved": "17%"}}, "failed": {"Tauc gap, between like materials": "an error in a change of 29%, against a bar of 9% and 24% for predicting no change"}}, "atoms_in_the_cell": {"As": 29, "S": 38, "Sb": 33}, "density_g_per_cm3": 4.391, "youngs_modulus_gpa": 18.438, "mean_coordination": 2.66, "mean_bond_length_angstrom": 2.527, "formation_energy_ev_per_atom": -0.063, "static_dielectric_constant": 16.323, "refractive_index": 3.263, "tauc_gap_ev": 1.172, "bulk_modulus_gpa": 14.698, "shear_modulus_gpa": 7.142, "electronic_dielectric_constant": 9.698, "hse06_gap_between_levels_at_gamma_ev": 1.164, "failures": [], "structure_from_the_learned_potential": {"cubic_cell_side_angstrom": 14.051, "positions_angstrom": {"As": [[12.344, 3.156, 9.287], [4.422, 1.325, 10.165], [0.165, 1.871, 12.267], [5.663, 13.582, 13.475], [10.829, 0.96, 3.695], [0.194, 11.257, 10.451], [8.215, 4.912, 10.162], [2.657, 11.976, 7.375], [12.132, 1.542, 5.744], [10.139, 12.975, 4.96], [7.671, 13.525, 4.977], [13.109, 3.94, 11.515], [1.249, 9.067, 10.64], [6.915, 2.083, 8.119], [4.282, 10.571, 8.556], [7.108, 1.245, 0.497], [12.555, 10.397, 11.978], [11.385, 12.586, 12.302], [9.028, 2.786, 9.228], [10.879, 3.151, 12.18], [8.443, 1.267, 6.394], [2.736, 8.617, 8.782], [4.088, 12.889, 1.204], [11.021, 3.754, 6.032], [6.526, 0.143, 9.661], [6.538, 12.263, 6.792], [10.539, 0.167, 7.085], [3.58, 1.138, 1.949], [4.045, 1.193, 12.628]], "S": [[6.156, 8.576, 6.414], [1.253, 13.06, 4.529], [9.715, 5.91, 3.489], [3.385, 6.334, 5.764], [8.146, 8.118, 12.779], [0.946, 5.87, 9.193], [7.212, 9.637, 9.697], [2.689, 5.335, 12.282], [1.841, 2.87, 7.49], [12.314, 8.751, 8.461], [12.944, 10.626, 4.137], [7.558, 4.382, 13.797], [4.524, 5.009, 9.031], [2.609, 4.677, 2.392], [4.669, 8.368, 11.78], [4.169, 11.618, 10.569], [0.762, 11.271, 1.106], [9.638, 6.558, 7.574], [1.944, 8.035, 0.121], [10.99, 2.93, 0.346], [7.434, 8.987, 2.376], [12.245, 7.311, 5.319], [2.398, 13.664, 12.617], [13.685, 5.206, 0.461], [8.879, 0.036, 1.219], [11.251, 13.655, 10.308], [6.822, 5.033, 6.349], [5.991, 4.02, 3.056], [14.007, 2.126, 2.142], [3.924, 9.147, 3.721], [12.543, 8.226, 1.304], [9.212, 11.979, 12.213], [4.147, 0.721, 5.733], [5.182, 6.831, 0.914], [10.935, 11.52, 1.267], [5.842, 12.106, 2.468], [9.516, 10.282, 6.966], [11.654, 6.612, 10.775]], "Sb": [[14.0, 4.364, 7.521], [13.42, 0.76, 9.902], [10.846, 9.043, 10.382], [13.597, 12.61, 2.798], [13.16, 10.977, 8.008], [1.382, 9.742, 6.716], [2.542, 13.436, 10.109], [6.007, 1.551, 2.97], [2.909, 9.908, 12.566], [1.383, 3.513, 0.62], [5.226, 9.754, 1.736], [4.267, 12.338, 5.302], [6.562, 9.88, 12.057], [4.683, 4.408, 1.036], [5.296, 7.173, 4.483], [8.961, 11.311, 9.154], [0.716, 9.001, 2.072], [9.063, 2.94, 4.393], [12.604, 1.087, 0.371], [11.152, 9.572, 2.773], [12.023, 5.223, 3.984], [8.055, 1.542, 11.444], [6.324, 3.872, 11.755], [0.501, 6.422, 12.54], [7.243, 6.641, 8.159], [9.894, 5.648, 12.174], [4.398, 4.246, 6.69], [8.566, 11.744, 0.599], [2.428, 4.059, 9.99], [2.194, 1.305, 4.273], [7.638, 6.827, 0.824], [7.614, 10.316, 5.399], [9.796, 7.615, 5.377]]}}, "structure_relaxed_by_dft": {"cubic_cell_side_angstrom": 14.098, "positions_angstrom": {"As": [[12.298, 3.117, 9.306], [4.417, 1.308, 10.177], [0.147, 1.85, 12.217], [5.763, 13.633, 13.513], [10.945, 0.864, 3.694], [0.178, 11.374, 10.537], [8.215, 4.956, 10.228], [2.739, 11.998, 7.447], [12.18, 1.477, 5.786], [10.107, 12.971, 4.984], [7.65, 13.577, 4.929], [13.114, 3.944, 11.497], [1.209, 9.146, 10.71], [6.829, 2.128, 8.11], [4.347, 10.55, 8.639], [7.233, 1.242, 0.459], [12.507, 10.584, 12.033], [11.346, 12.778, 12.306], [8.995, 2.877, 9.16], [10.887, 3.119, 12.215], [8.36, 1.355, 6.303], [2.701, 8.651, 8.861], [4.18, 12.909, 1.191], [11.062, 3.696, 5.933], [6.543, 0.165, 9.637], [6.542, 12.365, 6.817], [10.411, 0.199, 7.073], [3.669, 1.102, 1.942], [4.108, 1.197, 12.678]], "S": [[6.11, 8.632, 6.397], [1.29, 13.136, 4.549], [9.81, 5.934, 3.534], [3.348, 6.475, 5.818], [8.176, 8.14, 12.865], [0.911, 5.838, 9.216], [7.327, 9.679, 9.77], [2.686, 5.499, 12.252], [1.809, 2.778, 7.631], [12.355, 8.817, 8.632], [13.032, 10.699, 4.141], [7.45, 4.363, 13.842], [4.476, 5.104, 9.036], [2.622, 4.703, 2.413], [4.71, 8.376, 11.782], [4.206, 11.626, 10.652], [0.892, 11.249, 1.156], [9.641, 6.405, 7.567], [1.941, 8.031, 0.134], [11.102, 2.882, 0.34], [7.471, 8.924, 2.463], [12.315, 7.287, 5.498], [2.479, 13.681, 12.727], [13.727, 5.197, 0.413], [8.978, 0.003, 1.228], [11.168, 13.788, 10.285], [6.76, 5.06, 6.385], [5.999, 4.056, 3.089], [0.018, 2.102, 2.095], [3.904, 9.163, 3.662], [12.562, 8.233, 1.381], [9.204, 12.028, 12.247], [4.176, 0.728, 5.771], [5.169, 6.876, 0.879], [11.025, 11.551, 1.255], [5.928, 12.115, 2.482], [9.501, 10.206, 7.001], [11.715, 6.588, 10.937]], "Sb": [[14.03, 4.29, 7.577], [13.404, 0.744, 9.888], [10.758, 9.222, 10.45], [13.721, 12.641, 2.766], [13.164, 11.037, 8.103], [1.349, 9.813, 6.816], [2.55, 13.423, 10.195], [6.098, 1.598, 2.935], [2.959, 9.915, 12.598], [1.426, 3.554, 0.615], [5.313, 9.776, 1.751], [4.269, 12.383, 5.316], [6.61, 9.904, 12.098], [4.72, 4.446, 1.024], [5.271, 7.219, 4.483], [9.07, 11.4, 9.136], [0.73, 8.977, 2.123], [9.187, 2.859, 4.227], [12.733, 1.046, 0.292], [11.206, 9.651, 2.819], [12.145, 5.295, 4.009], [8.119, 1.568, 11.381], [6.313, 3.857, 11.738], [0.482, 6.514, 12.585], [7.268, 6.656, 8.215], [9.956, 5.655, 12.256], [4.34, 4.355, 6.687], [8.643, 11.76, 0.606], [2.447, 4.08, 10.06], [2.263, 1.313, 4.291], [7.624, 6.819, 0.826], [7.575, 10.378, 5.435], [9.872, 7.613, 5.45]]}}, "run_times": ["melt and quench on a learned NEP in LAMMPS, and an anneal on PET-MAD-S 1.6, 6 runs (100 atoms): 1,299 to 1,650 s each on 4 vCPUs (AMD EPYC).", "r²SCAN+rVV10 relaxation in VASP, 6 runs (100 atoms): 637 to 1,317 s each on 16 vCPUs (AMD EPYC, Intel Xeon).", "r²SCAN response to a field in VASP, 4 runs (100 atoms): 1,075 to 4,819 s each on 16 vCPUs (AMD EPYC, Intel Xeon).", "r²SCAN+rVV10 force constants in VASP, 4 runs (100 atoms): 522 to 773 s each on 16 vCPUs (AMD EPYC).", "r²SCAN+rVV10 elastic constants in VASP, 6 runs (100 atoms): 693 to 1,270 s each on 16 vCPUs (AMD EPYC, Intel Xeon).", "HSE06 levels in VASP, 4 runs (100 atoms): 178 to 269 s each on 16 vCPUs (AMD EPYC, Intel Xeon).", "r²SCAN optical spectrum in VASP, 4 runs (100 atoms): 422 to 880 s each on 16 vCPUs (AMD EPYC, Intel Xeon)."]}